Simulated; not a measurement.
{"formula": "InTaO4", "space_group": "P2/c", "property": "point defect", "of": {"defect": "Mg on In's site"}, "method": {"name": "HSE06 supercell at one k-point, with the atoms held where r²SCAN left them after a search in PBEsol, and corrected for its size", "program": "VASP 6.6.1, with our DFT code for the band gap and the permittivities, and pydefect 0.10.1 for the correction", "known_error": "Only two deep acceptors' levels were checked, which were 0.06 and 0.13 eV deeper than measured; it binds localised holes less deeply than our study in r²SCAN, by up to 2 eV in the widest gaps."}, "notes": ["Charges from +1 to −1 were calculated, in a supercell of 96 atoms whose images lie 11.3 Å apart. There, at one mean-value k-point, away from Γ, VASP relaxed seven defect structures with PBEsol, and then, with r²SCAN, the best at each charge that the defect held. A relaxation stops, often at its first step in the second functional, once it is predicted to gain under 4 meV more in the first or 8 meV in the second, and that gain is counted. One that runs out of steps may have up to 50 meV left. The size correction (after Kumagai and Oba) uses a static permittivity of 15 to 21 by axis.", "VASP then ran HSE06 on three of the defect's structures and on the perfect cell, with the atoms held. Those are the states that were stable in r²SCAN or might become so, and the hybrid hasn't tested any other charge. The valence-band top is the perfect cell's highest level, moved by r²SCAN's step from its k-point to the true top, and the gap of 5.3 eV is HSE06's by our DFT code. These values leave out spin–orbit coupling, which hardly changes the ground state's gap.", "This Mg has no valence electron left to give once the defect's charge is −1, so at +1 the further holes are on the host's atoms, some of which may have formed a new bond. Only the nearest neighbours are listed, so longer bonds may be left out.", "The remaining notes are on the crystal's structure and ground state.", "In a wide-gap oxide of Ti, V, Nb, Ta, Mo or W, the gap in r²SCAN is typically 0 to 15% below the measured edge of absorption, by our tests."], "caution": "Some of these results are doubtful; see the notes after them.", "structure": {"cell": {"a": 4.842, "b": 5.799, "c": 5.168, "beta": 91.31}, "sites": [["In", "2e", 0, 0.1771, 0.25], ["Ta", "2f", 0.5, 0.6732, 0.25], ["O", "4g", 0.2404, 0.1202, 0.5993], ["O", "4g", 0.2856, 0.397, 0.0633]], "relaxed_in": "r²SCAN", "starting_structure": "a measured one from the Crystallography Open Database"}, "values": {"host_band_gap_eV": 5.3, "stable_charges": [1, 0, -1], "further_charges_may_be_stable": true, "transition_levels": [{"charges": "+1/0", "above_valence_band_eV": 0.33, "below_conduction_band_eV": 4.97}, {"charges": "0/-1", "above_valence_band_eV": 0.8, "below_conduction_band_eV": 4.5}]}, "ground_state": {"method": "r²SCAN", "program": "our DFT code", "energy_above_hull_meV_per_atom": 0, "magnetic_order": "none"}, "notes_on_the_results": {"notes": ["As the Fermi level rises through the gap, the defect's charge goes from +1 to 0, then −1. (+1/0) lies 0.33 eV above the valence-band top and 4.97 eV below the conduction-band bottom. (0/−1) lies 0.80 eV above the valence-band top and 4.50 eV below the conduction-band bottom.", "Counting from the valence-band top, the study from r²SCAN's energies, in the same gap, has (0/−1) at 1.04 eV. That study's energy at a charge of 0 isn't plain r²SCAN's, whose self-interaction tends to spread a carrier. The trapped hole's energy is taken from its orbital, as calculated in the same structure without that carrier.", "At a charge of −1, it has 6 O at 2.09 to 2.17 Å, where In had 6 O at 2.13 to 2.23 Å. At a charge of 0, with one unpaired electron and 77% of the atoms' spin on one O, it has 6 O at 2.08 to 2.17 Å, where In had 6 O at 2.13 to 2.23 Å. At a charge of +1, it has 5 O at 1.99 to 2.14 Å, where In had 6 O at 2.13 to 2.23 Å, and lies 0.3 Å off the site.", "At a charge of +1, HSE06 leaves a force of 1.1 eV/Å, net of any in the perfect cell, on an atom, so that state might gain up to some tenths of an eV by relaxing. With self-interaction taken out, the study in r²SCAN traps a hole 1.04 eV from the valence-band top, at a charge of 0. Methods can differ by half an eV or more on such a carrier, even on one structure.", "No starting structure put a second hole into the first one's distortion, so a state with two may lie lower than any here, which would deepen its level or add one.", "In the study in r²SCAN, the last hole at a charge of +1 is bound hardly more deeply, if at all, than one that traps itself in the perfect crystal, which gains 0.60 eV with its self-interaction avoided. So it may belong or pass to the host, and that charge may not be stable. In such a compound of Ta, HSE06's gap may be too wide as well as too narrow, and the levels' depths err with it."]}, "run_times": {"this_property": ["Our DFT code, r²SCAN single point (12 atoms, 72 k-points): 6 s on 4 vCPUs (AMD EPYC 9R45).", "Our DFT code, HSE06 single point with band energies (12 atoms, 36 k-points, bands at 8 k-points): 49 s on 16 vCPUs (AMD EPYC).", "Our DFT code, r²SCAN single point with band energies (12 atoms, 128 k-points, bands at 4 k-points): 11 s on 4 vCPUs (AMD EPYC).", "Our DFT code, r²SCAN DFPT Γ-point phonons, permittivity and Born charges with their ground state (12 atoms, 72 k-points, further k-points of its own for the field's response): 18 s on 16 vCPUs (AMD EPYC).", "pydefect, finite-size charge corrections, 15 runs: 2 to 3 s each on 4 vCPUs (AMD EPYC), summing to 35 s.", "Its runs, timed or not, include those on the perfect crystal, and the semilocal search for the defect's structures."]}}